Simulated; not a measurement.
{"formula": "KAc2PaSe6", "space_group": "R3", "property": "band gap", "method": {"name": "HSE06, without phonons or spin–orbit coupling, but for the values that name the coupling", "program": "dft", "known_error": "In our three tests on gaps that end in an empty f level, HSE06 without spin–orbit coupling lay 0 to 1.1 eV above the measured optical gap."}, "notes": ["HSE06's band edges were sought on its k-mesh, at points where the ground state's bands lie at or near their edges, and where its own levels pointed to a narrower gap. So a place that symmetry doesn't fix is usually taken from those bands, and is only rough.", "The change that spin–orbit coupling makes to the gap is from HSE06 made self-consistent with it.", "Coordinates of k are in the reciprocal axes of the conventional cell.", "The remaining notes are on the crystal's structure and ground state.", "Few compounds of Pa have been made, so a missing competing phase is likelier than usual."], "values": {"band_gap_eV": 2.9, "gap_type": "indirect", "valence_top_at": "zone-boundary point k = (0, 0.5, 1)", "conduction_bottom_at": "zone-boundary point k = (0.5, 0, 0.5)", "least_direct_gap_eV": 2.94, "least_direct_gap_at": "near k = (0.33, 0, 1.33)", "band_gap_with_spin_orbit_eV": 2.67, "least_direct_gap_with_spin_orbit_eV": 2.7}, "structure": {"cell": {"a": 7.724, "c": 19.925}, "sites": [["K", "3a", 0, 0, 0], ["Ac", "3a", 0, 0, 0.21], ["Ac", "3a", 0, 0, 0.7264], ["Pa", "3a", 0, 0, 0.5209], ["Se", "9b", 0.0477, 0.343, 0.1136], ["Se", "9b", 0.0674, 0.6851, 0.277]], "relaxed_in": "r²SCAN+rVV10", "starting_structure": "a calculated one from the Alexandria database"}, "ground_state": {"method": "r²SCAN+rVV10", "program": "dft", "energy_above_hull_meV_per_atom": 96, "band_gap_eV": 1.93, "band_gap_with_spin_orbit_eV": 1.73, "magnetic_order": "none"}, "run_times": {"this_property": ["HSE06 single point with band energies (10 atoms, 3×3×3 k-mesh, bands at 3 k-points): 69 s on 32 vCPUs (AMD EPYC).", "HSE06 single point with band energies (10 atoms, 16 k-points, bands at 4 k-points): 89 s on 16 vCPUs (AMD EPYC).", "HSE06+SOC single point with band energies (10 atoms, 16 k-points, bands at 4 k-points): 6.8 min on 32 vCPUs (AMD EPYC).", "Together these used 4.7 vCPU-hours."]}}